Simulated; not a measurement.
{"formula": "CsCu2VBr8", "space_group": "C2/m", "property": "magnetic ground state among collinear orders", "method": {"name": "r²SCAN+rVV10", "program": "dft", "known_error": "On oxides and halides that come out as metals without a U in our tests, it told rightly whether a magnet has a net moment or is an antiferromagnet in 25 of 44, and gave moments to 32 of 38 that have no magnetic order. Its competing phases and elements may have used any of our builds. Put on one zero, their energies agreed within 0.13 meV per atom in nine of ten, but about one magnetic run in fifty ended in another state."}, "notes": ["The moments are spins alone, and a site's is that within a sphere whose radius is about 0.4 of its atom's shortest bond.", "A label such as Br1 counts that element's sites, in the structure's order.", "The polarisation is averaged over about 0.1 eV.", "r²SCAN binds monovalent Cu in halides too weakly against divalent Cu and the metal, by 0.3 to 0.5 eV for each Cu atom in our tests against measurement. So it makes the real CuCl, CuBr and CuI unstable, and halides with less Cu too stable.", "Without a U, r²SCAN+rVV10 can turn an insulating oxide or halide with moments into a metal.", "r²SCAN+rVV10 can give a metal moments that are too large, or that the real one lacks, and can choose the wrong order."], "caution": "Some of these results are doubtful; see the notes after them.", "structure": {"cell": {"a": 10.439, "b": 7.11, "c": 9.797, "beta": 102.01}, "sites": [["Cs", "2a", 0, 0, 0], ["Cu", "4i", 0.3832, 0, 0.7018], ["V", "2c", 0, 0, 0.5], ["Br", "4i", 0.2347, 0, 0.4848], ["Br", "4i", 0.3344, 0, 0.9205], ["Br", "8j", 0.0415, 0.2457, 0.6876]], "relaxed_in": "r²SCAN+rVV10", "starting_structure": "a calculated one from the Alexandria database"}, "values": {"magnetic_order": "ferrimagnetic", "kind_of_order_is_decided_in_this_method": true, "net_moment_μB_per_formula_unit": 0.0, "site_moments_μB": {"Cu": -0.36, "V": 1.53, "Br1": -0.09, "Br2": -0.12, "Br3": -0.08}, "spin_polarisation_at_fermi_level_percent": 100, "whole_band_gap_of_the_insulating_spin_eV": 2.06, "list_of_orders": [{"order": "parallel spins on V with Cu opposed", "energy_meV_per_magnetic_atom": -99}, {"order": "spins opposed in none of the V–V pairs at 6.34 Å and all at 9.73 Å", "energy_meV_per_magnetic_atom": -76}, {"order": "spins opposed in half of the V–V pairs at 6.34 Å and all at 9.73 Å", "energy_meV_per_magnetic_atom": -63}, {"order": "spins opposed in all of the V–V pairs at 6.34 Å and none at 9.73 Å", "energy_meV_per_magnetic_atom": -44}, {"order": "parallel spins (0.1 μB on Cu)", "energy_meV_per_magnetic_atom": 0}]}, "ground_state": {"method": "r²SCAN+rVV10", "program": "dft", "energy_above_hull_meV_per_atom": 97}, "notes_on_the_results": {"notes": ["By their coarse meshes of k-points, the list's energies can be several meV off.", "This is the lowest state found from 19 collinear starts. The list's distances and energies, per V, are from rougher runs with fewer k-points, on the structure relaxed from parallel spins. With the two compared states relaxed and with the full k-points, the best other state whose large spins aren't parallel lies 14.8 meV per V higher. The list leaves out further states, from −40 up.", "It is a half-metal, with its gap in the spin of the negative moments."]}}